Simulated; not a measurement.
{"title": "Selective deposition: a molecule's loss from a full layer of BuNH₂ [butylamine] on bare W(110), by heat", "notation": "A star marks what is bound to the surface. Where an atom or a bond is called the face's, it may be the layer's.", "scope": "Only a few sorts of loss were searched, and “the by-product” is whatever leaves the layer. The molecule's going back as it came isn't among them. What a scission leaves on the metal wasn't followed further. No other isomer of what leaves was searched.", "series": [{"series": "Selective deposition: a molecule's loss from a layer of BuNH₂ [butylamine] on each surface, by heat", "what_changes": "the surface"}, {"series": "Selective deposition: a molecule's loss from a layer of each inhibitor on bare W(110), by heat", "what_changes": "the inhibitor"}], "method": {"slab": "The slab was cut from the bulk crystal, with 4 atomic layers. The lowest 2 are held at the bulk's places. Its pattern was then repeated in a wider cell. It carries a layer of C₄H₁₀N from BuNH₂, held by N–W bonds (BuNH₂ → C₄H₁₀N* + ½ H₂), with 9 in the cell, or 6.1 per nm². Learned potentials proposed that packing, and it's full by our own criterion. For each sort of loss up to three molecules were tried, from the half that the potential finds better held (or the nearest pairs, for a disulfide), and the easiest is given. A weaker one may go sooner, and the last ones later. For this record DFT relaxed all but the 42 held atoms of the slab's 219 (W₈₄C₃₆H₉₀N₉), in a periodic cell of 12.94 by 12.94 Å at 118° (1.48 nm²) that is 30 Å high.", "dft": "Plane-wave PAW DFT, with a cutoff of 510 eV (around which the plane waves fade out), a 2×2 mesh of k-points shifted from Γ by 0.5 and 0.5 of a step, Gaussian smearing of 0.2 eV and a dipole correction. Each gas is one molecule in a box, at the same cutoff. Structures were converged on r²SCAN+rVV10's own forces, to 0.03 eV/Å unless a doubt says otherwise, by our optimiser, in which a learned potential only chooses the next point. Each energy is then a single point with a search for lower electronic states, magnetic ones included. The values in optB88-vdW, rev-vdW-DF2 and RPBE are such single points on r²SCAN+rVV10's structures, and not those methods' own minima or saddles. RPBE has no dispersion term, so can put a state that dispersion binds, as it does a large adsorbed molecule, far too high.", "search_for_reactions": "The sorts of reaction were chosen by rule, from the molecule's groups and the face's sites. Each was searched with the potential PET-MAD (PET-MAD-S 1.6, learned from r²SCAN without spin), with D3(BJ) added, from many conformers at a few sites of each kind, by climbing from half-made bonds and by driving them. DFT followed the likeliest paths of the likeliest sorts, going by their tops and by how firmly their products are held. A product is its own path's, and a lower one may lie at another site. A saddle has a negative curvature in DFT, and was followed down on both sides. No barrier was searched for between the layer and a path's own start. A lower path, or another reaction altogether, may exist.", "warnings": "The optimiser's points go through the program's interface for dynamics, which can warn of a trajectory's energy whenever the search jumps to an unrelated structure. A real change of electronic state at a given structure shows against its single point, and is then listed as a doubt.", "states": "All of these are r²SCAN+rVV10's, unless a key names another method. An atom's number is its place in the cell, and a bonded neighbour is any atom within about 1.3 times the sum of the covalent radii, which at a saddle can be a mere contact. Energies count from the surface before the step, with any arriving gas far away. An imaginary wavenumber is from DFT's curvature along a direction that the optimiser's model gave, so its size is a lower limit. Atoms' moments are Hirshfeld's. Where a molecule has no bound empty level, its LUMO is a state of its box. The dipole is the whole cell's, and is positive where its positive end is on top. Lists of vibrations hold the other atoms still, and so can give a smaller imaginary one. Positions are those of the molecule and the atoms that hold it, with the vacuum along +z."}, "known_errors": ["This method's transition states missed our check against measurements: r²SCAN+rVV10 put 18 of 19, mostly of small molecules on silicon and metals, lower against the gas than experiments do, and was off by 0.38 eV on average (76% of their mean size, or 3.7 decades in a rate at 250 °C), and rev-vdW-DF2 by 0.30 eV (59%). A second check judged r²SCAN+rVV10's mean errors by pass marks that we fixed beforehand. Its measurements are mostly of small molecules, and its desorptions mostly of weakly bound ones, near 200 K. The 55 free-energy barriers to desorption from metals were 22% off, mostly too high, which passes, but is no better than guessing one value for all (rev-vdW-DF2 was 30% off, mostly too low, and misses). Without Au and Ag r²SCAN+rVV10's error is 32%, which would miss. The 31 on bare oxides and graphite were 18% off, which passes (rev-vdW-DF2 was 29% off, and misses). The 20 prefactors of desorption were 1.5 decades off, mostly too high, which only just passes, but is no better than guessing one value for all. The 16 free-energy barriers to a first reaction on metals were 26% off, mostly too low, which misses (rev-vdW-DF2 was 26% off, mostly too low, and misses). The 14 free-energy barriers to a layer's decomposition on metals were 51% off, mostly too high, which misses, and is no better than guessing one value for all (rev-vdW-DF2 was 50% off, and misses). The worst was four times too high, in a perfect layer that left its fragments no free site, and 3 more layers gave no value. The 10 chances that a precursor reacts at a collision were 4.2 decades off, too high in 8, which misses, and is no better than guessing one value for all (rev-vdW-DF2 was 4.0 decades off, too high in 8, and misses). About half of those references are our estimates from the dose that saturates a face, whereas the calculation is for its best site. The 12 chances that H₂ or CH₄ reacts at a collision with a metal were 1.6 decades off, too high in 12, which passes (rev-vdW-DF2 was 1.0 decades off, too high in 10, and passes). The 43 full layers' densities were 27% off, which misses. On metals the outcome was right for 42 of 43 molecules that react on heating, and 18 of 27 that leave whole, which misses. Another 5 of its slowest cases hadn't ended. No rate was checked for a precursor of Mo, Ru or Hf, on a native oxide, or for any precursor on a layer.", "Outside the rates, energies are electronic ones, extrapolated to no smearing, with no zero-point, thermal or entropy terms and no spin–orbit coupling. They hold for this slab and coverage, and the slab's size wasn't varied for this case.", "The layer is one small, perfect patch, and its neighbours' rearranging adds noise to every energy. A molecule beside a gap, a step or an earlier loss may go much sooner. One that has made further bonds to the face or to its neighbours, which this layer leaves out, may go much later.", "These are calculated steps on ideal slabs, and no forecast of whether or where a film grows, even where the methods agree. A rule that we built on such steps called 22 of 50 published cases of selective deposition rightly (44%), where always saying “no selectivity” gets 25."], "doubts": ["Some of these results are doubtful; see the notes after them."], "reactions": [{"sort": "loss of a β hydrogen", "equation": "C₄H₁₀N* → C₄H₉N + H*", "reacting_bonds": {"where_the_path's_search_began": "with that hydrogen brought to a W atom bonded to one N and ten W, for the third molecule that was tried", "bonds_to_break": ["C178–H187"], "pairs_that_the_search_drew_together": ["H187–W65"], "bonds_free_to_break_or_stay": ["N179–W65", "N179–W70"]}, "outcome": "One saddle was found on the path.", "values": [{"quantity": "energy of the highest saddle, from the surface before it", "eV": {"r²SCAN+rVV10": 0.97, "optB88-vdW": 1.1, "rev-vdW-DF2": 0.98, "RPBE": 1.28}, "agreement": "The slab's 3 methods with dispersion agree on the sign, and span 0.13 eV, or 13% of r²SCAN+rVV10's value. RPBE, without dispersion, has the same sign as r²SCAN+rVV10."}, {"quantity": "reaction energy with all the products on the surface, from the surface before it", "eV": {"r²SCAN+rVV10": 0.34, "optB88-vdW": 0.53, "rev-vdW-DF2": 0.43, "RPBE": 0.83}, "agreement": "The slab's 3 methods with dispersion agree on the sign, and span 0.19 eV, or 56% of r²SCAN+rVV10's value. RPBE, without dispersion, has the same sign as r²SCAN+rVV10."}, {"quantity": "reaction energy with the by-product in the gas, from the surface before it", "eV": {"r²SCAN+rVV10": 1.78, "optB88-vdW": 1.79, "rev-vdW-DF2": 1.58, "RPBE": -0.63}, "agreement": "The slab's 3 methods with dispersion agree on the sign, and span 0.21 eV, or 12% of r²SCAN+rVV10's value. RPBE, without dispersion, has the opposite sign to r²SCAN+rVV10."}, {"quantity": "desorption energy of the by-product, which includes the surface's relaxation afterwards, with no barrier searched for", "eV": {"r²SCAN+rVV10": 1.45, "optB88-vdW": 1.26, "rev-vdW-DF2": 1.15, "RPBE": -1.46}, "agreement": "The slab's 3 methods with dispersion agree on the sign, and span 0.30 eV, or 21% of r²SCAN+rVV10's value. RPBE, without dispersion, has the opposite sign to r²SCAN+rVV10."}], "states": [{"state": "the path's start", "is": "a minimum", "energy_eV": 0.0, "lengths_Å": {"C178–H187": 1.1, "H187–W65": 3.35, "N179–W65": 2.15, "N179–W70": 2.23}}, {"state": "the saddle", "is": "a saddle", "energy_eV": 0.97, "lengths_Å": {"C178–H187": 1.58, "H187–W65": 2.77, "N179–W65": 2.13, "N179–W70": 2.19}, "imaginary_wavenumber_per_cm": 1124, "bonded_neighbours_Å": {"W65": "N179 2.13, 10 W at 2.59 to 3.19", "W70": "N179 2.19, 10 W at 2.63 to 3.21", "C178": "H188 1.10, N179 1.45, C177 1.54, W71 2.58", "N179": "H189 1.02, C178 1.45, W65 2.13, W70 2.19", "H187": "W71 1.85"}, "bader_charges_e": {"W65": 0.29, "W70": 0.23, "C178": 0.18, "N179": -1.26, "H187": -0.21}, "work_function_eV": 2.66, "dipole_e_Å": 1.97, "other_bonds_since_the_reactants": "W71–C178 and W71–H187 formed"}, {"state": "the path's end", "is": "a minimum", "energy_eV": 0.34, "lengths_Å": {"C178–H187": 2.73, "H187–W65": 3.58, "N179–W65": 2.12, "N179–W70": 2.14}, "bonded_neighbours_Å": {"W65": "N179 2.12, 10 W at 2.60 to 3.19", "W70": "N179 2.14, 10 W at 2.63 to 3.17", "C178": "H188 1.11, N179 1.47, C177 1.54, W71 2.36", "N179": "H189 1.02, C178 1.47, W65 2.12, W70 2.14", "H187": "W66 1.83, W71 1.96, W67 2.12"}, "bader_charges_e": {"W65": 0.3, "W70": 0.27, "C178": 0.04, "N179": -1.27, "H187": -0.47}, "work_function_eV": 2.77, "dipole_e_Å": 1.88, "other_bonds_since_the_reactants": "W66–H187, W67–H187, W71–C178 and W71–H187 formed"}, {"state": "the surface after the step", "is": "a minimum", "lengths_Å": {"H187–W65": 2.1}, "bonded_neighbours_Å": {"W65": "H187 2.10, 10 W at 2.64 to 3.16", "W70": "10 W at 2.62 to 3.15", "H187": "W71 1.90, W66 2.06, W65 2.10"}, "bader_charges_e": {"W65": 0.06, "W70": -0.02, "H187": -0.51}, "work_function_eV": 2.76, "dipole_e_Å": 1.88, "other_bonds_since_the_reactants": "W66–H187 and W71–H187 formed"}, {"state": "the leaving gas", "is": "a molecule of C₄H₉N", "bonded_neighbours_Å": {"C178": "H188 1.10, N179 1.27, C177 1.49", "N179": "H189 1.02, C178 1.27"}, "bader_charges_e": {"C178": 0.78, "N179": -1.2}, "homo_lumo_gap_eV": {"r²SCAN+rVV10": 5.33}}], "vibrations_at_its_top": {"method": "r²SCAN+rVV10, harmonic, with imaginary wavenumbers written as negative", "moving_atoms": "C4H10N", "zero_point_energy_less_the_reactants_eV": -0.18, "wavenumbers_per_cm": [3326, 3122, 3101, 3089, 3044, 3024, 2998, 2982, 2949, 1721, 1496, 1485, 1481, 1458, 1393, 1376, 1333, 1308, 1289, 1261, 1241, 1140, 1116, 1072, 1050, 1001, 930, 895, 847, 750, 743, 694, 600, 456, 442, 364, 308, 274, 194, 187, 176, 169, 128, 107, -1124]}, "positions_Å": {"the saddle": "W65 2.13 6.49 12.62; W70 4.61 7.78 12.65; W71 1.92 9.26 12.65; C175 0.91 7.56 18.56; C176 1.43 8.41 17.41; C177 1.70 7.60 16.14; C178 2.44 8.32 15.00; N179 3.19 7.32 14.26; H180 -0.03 7.07 18.30; H181 1.62 6.77 18.82; H182 0.74 8.16 19.45; H183 0.70 9.19 17.19; H184 2.35 8.91 17.71; H185 0.78 7.14 15.77; H186 2.34 6.75 16.44; H187 1.12 8.56 14.16; H188 3.06 9.14 15.39; H189 3.44 6.54 14.86", "the surface after the step": "W65 2.10 6.55 12.62; W66 -0.58 8.15 12.71; W70 4.65 7.74 12.58; W71 1.96 9.23 12.59; H187 1.16 8.00 13.80"}}, {"sort": "N–C scission", "equation": "C₄H₁₀N* → C₄H₉* + HN*", "reacting_bonds": {"where_the_path's_search_began": "with the C brought to a W atom bonded to one N and ten W, for the second molecule that was tried", "bonds_to_break": ["N164–C163"], "pairs_that_the_search_drew_together": ["C163–W72"]}, "outcome": "One saddle was found on the path.", "values": [{"quantity": "energy of the highest saddle, from the surface before it", "eV": {"r²SCAN+rVV10": 1.46, "optB88-vdW": 1.4, "rev-vdW-DF2": 1.4, "RPBE": 1.38}, "agreement": "The slab's 3 methods with dispersion agree on the sign, and span 0.06 eV, or 4% of r²SCAN+rVV10's value. RPBE, without dispersion, has the same sign as r²SCAN+rVV10."}, {"quantity": "reaction energy with all the products on the surface, from the surface before it", "eV": {"r²SCAN+rVV10": -0.35, "optB88-vdW": -0.23, "rev-vdW-DF2": -0.24, "RPBE": -0.02}, "agreement": "The slab's 3 methods with dispersion agree on the sign, and span 0.12 eV, or 34% of r²SCAN+rVV10's value."}], "states": [{"state": "the saddle", "is": "a saddle", "energy_eV": 1.46, "lengths_Å": {"N164–C163": 2.09, "C163–W72": 2.9}, "imaginary_wavenumber_per_cm": 556, "bonded_neighbours_Å": {"W72": "N164 2.12, 10 W at 2.63 to 3.18", "C163": "H172 1.08, H173 1.09, C162 1.50", "N164": "H174 1.01, W67 2.08, W72 2.12, W71 2.35"}, "bader_charges_e": {"W72": 0.3, "C163": -0.06, "N164": -1.28}, "work_function_eV": 2.66, "dipole_e_Å": 1.97, "other_bonds_since_the_reactants": "W71–N164 formed"}, {"state": "the path's end", "is": "a minimum", "energy_eV": -0.35, "lengths_Å": {"N164–C163": 3.29, "C163–W72": 2.31}, "bonded_neighbours_Å": {"W72": "C163 2.31, 10 W at 2.63 to 3.21", "C163": "H173 1.10, H172 1.10, C162 1.53, W72 2.31", "N164": "H174 1.01, W66 2.07, W71 2.08, W67 2.10"}, "bader_charges_e": {"W72": 0.35, "C163": -0.34, "N164": -1.41}, "work_function_eV": 2.81, "dipole_e_Å": 1.84, "other_bonds_since_the_reactants": "W66–N164 and W71–N164 formed, and W72–N164 parted"}]}, {"sort": "loss of an alkene", "equation": "C₄H₁₀N* → C₄H₈ + NH₂*", "reacting_bonds": {"where_the_path's_search_began": "with a hydrogen going to an NH bonded to one C and two W, for the third molecule that was tried", "bonds_to_form": ["H186–N179"], "bonds_to_break": ["N179–C178", "C177–H186"]}, "outcome": "Two saddles were found on the path.", "values": [{"quantity": "energy of the highest saddle, from the surface before it", "eV": {"r²SCAN+rVV10": 1.68, "optB88-vdW": 1.99, "rev-vdW-DF2": 1.73, "RPBE": 2.14}, "agreement": "The slab's 3 methods with dispersion agree on the sign, and span 0.31 eV, or 18% of r²SCAN+rVV10's value. RPBE, without dispersion, has the same sign as r²SCAN+rVV10."}, {"quantity": "largest rise to a saddle on the path itself, between the two states that give it in r²SCAN+rVV10", "definition": "The energy of saddle 2 less that of intermediate 2. It's the path's largest rise from a minimum to a later saddle.", "eV": {"r²SCAN+rVV10": 1.82, "optB88-vdW": 1.93, "rev-vdW-DF2": 1.79, "RPBE": 1.91}, "agreement": "The slab's 3 methods with dispersion span 0.14 eV, or 8% of r²SCAN+rVV10's value."}, {"quantity": "reaction energy with all the products on the surface, from the surface before it", "eV": {"r²SCAN+rVV10": 1.44, "optB88-vdW": 1.86, "rev-vdW-DF2": 1.63, "RPBE": 2.08}, "agreement": "The slab's 3 methods with dispersion agree on the sign, and span 0.42 eV, or 29% of r²SCAN+rVV10's value. RPBE, without dispersion, has the same sign as r²SCAN+rVV10."}, {"quantity": "reaction energy with the by-product in the gas, from the surface before it", "eV": {"r²SCAN+rVV10": 1.79, "optB88-vdW": 1.9, "rev-vdW-DF2": 1.71, "RPBE": 0.03}, "agreement": "The slab's 3 methods with dispersion agree on the sign, and span 0.19 eV, or 11% of r²SCAN+rVV10's value."}, {"quantity": "desorption energy of the by-product, which includes the surface's relaxation afterwards, with no barrier searched for", "eV": {"r²SCAN+rVV10": 0.35, "optB88-vdW": 0.04, "rev-vdW-DF2": 0.08, "RPBE": -2.06}, "agreement": "The slab's 3 methods with dispersion agree on the sign, and span 0.31 eV, or 89% of r²SCAN+rVV10's value. RPBE, without dispersion, has the opposite sign to r²SCAN+rVV10."}], "notes": ["Where two minima follow each other on the path, the saddle between them wasn't located. They can differ in conformation or in bonding."], "states": [{"state": "saddle 1", "is": "a saddle", "energy_eV": 1.68, "lengths_Å": {"H186–N179": 3.03, "N179–C178": 2.24, "C177–H186": 1.1}, "angles_deg": {"C178–N179–H186": 45, "C177–H186–N179": 81}, "imaginary_wavenumber_per_cm": 558, "bonded_neighbours_Å": {"C177": "H185 1.10, H186 1.10, C178 1.49, C176 1.54", "C178": "H188 1.08, H187 1.09, C177 1.49", "N179": "H189 1.02, W65 2.03, W70 2.09", "H186": "C177 1.10"}, "bader_charges_e": {"C177": 0.07, "C178": -0.01, "N179": -1.27, "H186": -0.03}, "moments_muB": {"cell": 0.63, "C177": 0.03, "C178": 0.45, "N179": -0.05, "H186": 0.01}, "work_function_eV": 2.7, "dipole_e_Å": 1.93}, {"state": "the path's end", "is": "a minimum", "energy_eV": 1.44, "lengths_Å": {"H186–N179": 1.05, "N179–C178": 3.43, "C177–H186": 1.99}, "bonded_neighbours_Å": {"C177": "H185 1.09, C178 1.47, C176 1.53, W65 2.38", "C178": "H188 1.14, H187 1.16, C177 1.47, W71 2.25, W66 2.29, W65 2.30", "N179": "H189 1.02, H186 1.05, W69 2.12, W70 2.16, W65 2.42", "H186": "N179 1.05, W65 2.12"}, "bader_charges_e": {"C177": -0.23, "C178": -0.58, "N179": -1.38, "H186": 0.38}, "work_function_eV": 2.64, "dipole_e_Å": 1.98, "other_bonds_since_the_reactants": "W65–C177, W65–C178, W65–H186, W66–C178, W66–H187, W69–N179, W71–C178 and W71–H188 formed"}, {"state": "the surface after the step", "is": "a minimum", "lengths_Å": {"H186–N179": 1.03}, "bonded_neighbours_Å": {"N179": "H189 1.03, H186 1.03, W69 2.20, W65 2.27, W70 2.29", "H186": "N179 1.03"}, "bader_charges_e": {"N179": -1.35, "H186": 0.37}, "work_function_eV": 2.65, "dipole_e_Å": 1.97, "other_bonds_since_the_reactants": "W69–N179 formed"}]}], "rates": {"about": "Rates are by transition-state theory, from each named method's energies on r²SCAN+rVV10's structures, with a value for each temperature. The spread is the range of the methods' logarithms. rev-vdW-DF2 and optB88-vdW are close kin, so their agreement shows little. Gases are ideal, with their translation, rigid rotation, symmetry number and spin. Calculated vibrations are r²SCAN+rVV10's harmonic ones, of the whole molecule and of the surface's light atoms that it engages. A small imaginary one counts as real, and any under 50 cm⁻¹ is raised to that. Estimated vibrations come from a rule of ours, which turns a gas's rigid motions into soft vibrations and is fitted to calculated ones, so their prefactors are only typical ones. On 919 calculated states, most of them outside that fit, it misses the free energy's thermal part by 12% on average (about 13-fold in a rate at 280 °C), and by far more with bulky ligands, so it's shifted to match a like calculated state where there is one. Every site is taken to cover 0.2 nm², to match the calculated one, to ignore its neighbours and to trap each molecule that strikes it while it's empty. Desorption follows from that by detailed balance. “At once” marks a constant over kT/h, about 10¹³ s⁻¹, where this theory fails and no spread is given. A reaction's rate is how fast an unreacted site is converted for good, if that were its only reaction. A product can fall back until its by-product leaves, or until a further step uses it up, which is assumed to take a second. Only the time that a site spends unreacted is counted, so a rate can exceed that step's. A layer's group that leaves as a molecule counts as lost only once it's in the gas. Tunnelling, other conformers and a weakly bound molecule's free gliding are left out, so the spread isn't the whole error. These are single steps on an ideal face, and not rates of growth.", "celsius": [150, 250, 350, 450], "reactions": [{"equation": "C₄H₁₀N* → C₄H₉N + H*", "vibrations": "calculated", "over_its_transition_state": {"log10_prefactor_per_second_at_250_C": 13.1, "arrhenius_activation_energy_eV_at_250_C": {"r²SCAN+rVV10": 0.83, "rev-vdW-DF2": 0.84, "optB88-vdW": 0.96}, "log10_rate_constant_per_second": {"r²SCAN+rVV10": [3.3, 5.1, 6.4, 7.4], "rev-vdW-DF2": [3.1, 5.0, 6.3, 7.3], "optB88-vdW": [1.7, 3.9, 5.4, 6.5], "spread": [1.6, 1.2, 1.0, 0.9]}}, "log10_reverse_rate_constant_per_second": {"r²SCAN+rVV10": [6.0, 7.4, 8.4, 9.1], "rev-vdW-DF2": [7.0, 8.2, 9.0, 9.6], "optB88-vdW": [6.8, 8.1, 8.9, 9.5], "spread": [1.0, 0.8, 0.6, 0.5]}, "desorption_of_its_by_product": {"log10_prefactor_per_second_at_250_C": 20.0, "arrhenius_activation_energy_eV_at_250_C": {"r²SCAN+rVV10": 1.35, "rev-vdW-DF2": 1.05, "optB88-vdW": 1.16}, "log10_rate_constant_per_second": {"r²SCAN+rVV10": [3.8, 6.9, 9.0, 10.5], "rev-vdW-DF2": [7.4, 9.8, 11.4, 12.6], "optB88-vdW": [6.1, 8.8, 10.6, 11.8], "spread": [3.6, 2.9, 2.4, 2.1]}}, "log10_rate_per_site_per_second_if_it_were_the_only_reaction": {"r²SCAN+rVV10": [1.1, 4.5, 6.3, 7.4], "rev-vdW-DF2": [3.0, 5.0, 6.3, 7.3], "optB88-vdW": [1.0, 3.8, 5.4, 6.5], "spread": [2.0, 1.2, 0.9, 0.9]}}, {"equation": "C₄H₁₀N* → C₄H₉* + HN*", "note": "By r²SCAN+rVV10 at 450 °C its product mostly falls back, so its rate rests on the assumed further step, and would be higher if that is quicker, as when its parts move apart on the metal or one of them desorbs.", "vibrations": "calculated and estimated", "over_its_transition_state": {"log10_prefactor_per_second_at_250_C": 13.7, "log10_rate_constant_per_second": {"r²SCAN+rVV10": [-2.8, 0.4, 2.5, 4.1], "rev-vdW-DF2": [-2.0, 1.0, 3.0, 4.5], "optB88-vdW": [-2.1, 0.9, 3.0, 4.5], "spread": [0.8, 0.6, 0.5, 0.4]}}, "log10_rate_per_site_per_second_if_it_were_the_only_reaction": {"r²SCAN+rVV10": [-2.8, 0.4, 2.5, 3.4], "rev-vdW-DF2": [-2.0, 1.0, 2.8, 2.8], "optB88-vdW": [-2.1, 0.9, 2.7, 2.7], "spread": [0.8, 0.6, 0.3, 0.7]}}, {"equation": "C₄H₁₀N* → C₄H₈ + NH₂*", "note": "Its path passes through a minimum at -0.26 eV in r²SCAN+rVV10, and its rate includes the wait there, with another state's vibrations standing in for that minimum's.", "vibrations": "estimated", "over_its_transition_state": {"log10_prefactor_per_second_at_250_C": 13.1, "log10_rate_constant_per_second": {"r²SCAN+rVV10": [-5.8, -2.2, 0.2, 2.0], "rev-vdW-DF2": [-6.5, -2.7, -0.2, 1.7], "optB88-vdW": [-9.5, -5.2, -2.2, -0.1], "spread": [3.7, 3.0, 2.4, 2.1]}}, "log10_rate_per_site_per_second_if_it_were_the_only_reaction": {"r²SCAN+rVV10": [-7.5, -3.6, -0.9, 1.0], "rev-vdW-DF2": [-7.3, -3.4, -0.8, 1.1], "optB88-vdW": [-9.6, -5.3, -2.4, -0.2], "spread": [2.3, 1.9, 1.6, 1.3]}}]}, "notes_on_the_results": {"doubts": ["The layer is crowded, in that its weakest molecule gains 0.7 eV less than a lone one in r²SCAN+rVV10. Any one molecule's loss can relieve that, so a fast loss may only thin the layer.", "In C₄H₁₀N* → C₄H₉* + HN* nothing was followed to the gas. Its products lie where the path ended, which may be far above their lowest places. So the molecule may decompose nearly as fast as it crosses that top."]}, "run_times": ["r²SCAN+rVV10 relaxation, with the learned potential PET-MAD choosing the steps, 3 runs (205 to 219 atoms): 433 to 1,219 s each on 16 vCPUs (Intel Xeon).", "r²SCAN+rVV10 single point, with a search for lower electronic states, 15 runs (205 to 219 atoms): 1,004 to 5,367 s each on 16 vCPUs (AMD EPYC, Intel Xeon).", "search for the step's paths with the learned potential PET-MAD and D3(BJ), 3 runs (219 atoms): 2,915 to 13,278 s each on 32 vCPUs (AMD EPYC).", "r²SCAN+rVV10 search for saddles and their ends in the DFT code, with the learned potential PET-MAD choosing the steps, 3 runs (219 atoms): 7,398 to 7,629 s each on 16 vCPUs (Intel Xeon).", "r²SCAN+rVV10 relaxation of a molecule in the DFT code, with the learned potential PET-MAD choosing the steps, 2 runs (12 to 14 atoms): 22 to 74 s each on 8 vCPUs (Intel Xeon).", "r²SCAN+rVV10 single point of a molecule in the DFT code, with a search for lower electronic states, 2 runs (12 to 14 atoms): 51 to 98 s each on 8 vCPUs (Intel Xeon).", "rev-vdW-DF2 single point of a molecule in the DFT code, with a search for lower electronic states, 2 runs (12 to 14 atoms): 19 to 25 s each on 8 vCPUs (AMD EPYC).", "optB88-vdW single point of a molecule in the DFT code, with a search for lower electronic states, 2 runs (12 to 14 atoms): 19 to 26 s each on 8 vCPUs (AMD EPYC).", "RPBE single point of a molecule in the DFT code, with a search for lower electronic states, 2 runs (12 to 14 atoms): 11 to 16 s each on 8 vCPUs (AMD EPYC).", "rev-vdW-DF2 single point, with a search for lower electronic states (219 atoms): 498 s on 16 vCPUs (AMD EPYC).", "optB88-vdW single point, with a search for lower electronic states (219 atoms): 1,467 s on 16 vCPUs (Intel Xeon).", "RPBE single point, with a search for lower electronic states (219 atoms): 1,045 s on 16 vCPUs (Intel Xeon).", "rev-vdW-DF2 single points on 3 structures in the DFT code, with a search for lower electronic states (219 atoms): 1,789 s on 16 vCPUs (AMD EPYC).", "optB88-vdW single points on 3 structures in the DFT code, with a search for lower electronic states (219 atoms): 2,108 s on 16 vCPUs (AMD EPYC).", "RPBE single points on 3 structures in the DFT code, with a search for lower electronic states (219 atoms): 1,519 s on 16 vCPUs (AMD EPYC).", "rev-vdW-DF2 single points on 2 structures in the DFT code, with a search for lower electronic states (219 atoms): 2,867 s on 16 vCPUs (Intel Xeon).", "optB88-vdW single points on 2 structures in the DFT code, with a search for lower electronic states (219 atoms): 1,243 s on 16 vCPUs (Intel Xeon).", "RPBE single points on 2 structures in the DFT code, with a search for lower electronic states (219 atoms): 1,146 s on 16 vCPUs (AMD EPYC).", "r²SCAN+rVV10 search for saddles and their ends in the DFT code, with the learned potential PET-MAD choosing the steps (219 atoms): 8,551 s on 32 vCPUs (Intel Xeon).", "r²SCAN+rVV10 single point, with a search for lower electronic states, 6 runs (219 atoms): 453 to 1,431 s each on 32 vCPUs (AMD EPYC, Intel Xeon).", "rev-vdW-DF2 single points on 5 structures in the DFT code, with a search for lower electronic states (219 atoms): 1,856 s on 32 vCPUs (AMD EPYC).", "optB88-vdW single points on 5 structures in the DFT code, with a search for lower electronic states (219 atoms): 1,437 s on 32 vCPUs (AMD EPYC).", "RPBE single points on 5 structures in the DFT code, with a search for lower electronic states (219 atoms): 1,626 s on 32 vCPUs (AMD EPYC).", "r²SCAN+rVV10 force constants by finite differences in the DFT code, 9 runs (205 to 219 atoms): 353 to 9,482 s each on 16 vCPUs (AMD EPYC, Intel Xeon).", "r²SCAN+rVV10 force constants by finite differences in the DFT code (14 atoms): 354 s on 8 vCPUs (AMD EPYC)."]}